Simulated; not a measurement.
{"compound": "TiZr(C5H11NO2)3(C3H7O)2", "formula": "C21H47N3O8TiZr", "g_per_mol": 608.7, "ligands_with_charges_guessed_from_their_bond_lengths": {"C5H11NO2": "CN(CC[O-])CC[O-], bound 1 by 1 N and 2 O, 2 by 1 N and 2 O to 2 metal atoms", "C3H7O": "CCC[O-], bound by 1 O"}, "crystal": "The start is a measured structure (at 163 K, Gainsford et al., 2002, doi:10.1107/S0108270102015275; COD 2013003). Some of its sites were disordered, and only one of each was kept. As it's used here, it's in C2/c and is made of molecules, with 4 C21H47N3O8TiZr in a primitive cell.", "method": "Plane-wave PAW DFT in VASP 6.6.1, at 520 eV, without spin–orbit coupling. rev-vdW-DF2 relaxed the crystal, with its cell and in its starting symmetry unless a mode at Γ proved clearly unstable, and the free molecule. r²SCAN-D4, r²SCAN+rVV10 and, in all but the dearest crystals, PBE0-D4 are single points on those structures. The compound is taken to stay this crystal and to evaporate whole: melting, other crystal forms, the loss of a ligand and decomposition weren't calculated, so a value doesn't show that it can be sublimed. Each molecule is in a cube that keeps it over 9 Å from its images, with a dipole correction. The crystal's k-mesh is 2×1×1 for its energies, in a primitive cell of 10.3×16.3×18.8 Å, and repeats over at least 10.5 Å for its relaxation. PBE0's exact exchange is cut off at 7 Å in both phases. No larger or smaller molecule was tried in the vapour. Its vibrations weren't calculated, so it has no vapour pressure, and the crystal's stability is untested.", "known_errors": ["In a check against measurements, rev-vdW-DF2 met our marks for enthalpies and temperatures, but missed our mark for changes between like compounds. They're mostly halides, carbonyls, cyclopentadienyls and β-diketonates, with no amide or alkoxide. Some vibrations, single points and gases' shapes were redone after its first scores.", "On 69 measured crystals the enthalpy's mean error was 13% in rev-vdW-DF2, 13% in r²SCAN-D4, 19% in r²SCAN+rVV10 and 11% in PBE0-D4, with biases of +8%, +3%, +17% and +3%. Part of that is the measurements', as two of one compound differ by 13% on average, in the 39 that have several. In rev-vdW-DF2 the change between 92 like pairs was off by 14 kJ/mol (81% of its mean size), with the right sign in 40 of the 53 changes of 10 kJ/mol or more.", "On 29, the kelvins at which a measured pressure is reached were off by 8%, 12%, 8% and 12%, in that order of methods, and the pressures by a mean 1.0, 1.6, 1.0 and 1.7 powers of ten. For the 16 metal-organics, hypothetical packings included, log10 of the calculated pressure over the measured one averaged +1.2, +1.9, +0.1 and +2.4, and 9 M(acac)3's entropies of sublimation were 12 to 20% too high, which r²SCAN+rVV10's high enthalpies offset.", "Hypothetical packings were off by 24% in 25 enthalpies and 15% in 6 temperatures, in rev-vdW-DF2. The worst temperature, ZrBr4's, was off by -44%.", "A second DFT program, our DFT code, repeated 44 early crystals' static energies on the same structures. It differed by a mean 1.5% in r²SCAN+rVV10, but was always lower in rev-vdW-DF2: by 4 to 7% for compounds with carbon, and by up to 18% for halides.", "In small crystals, 680 eV (six tested) or finer grids (five) moved the static energies by 0.6% at most. Another 3 Å on the least vacuum and the mesh's least repeat (eleven) moved them by up to 0.3%, or 2% in SbI3. A larger cell for the vibrations moved six crystals' entropies by up to 1.6%, and their lowest optical modes by up to 7%, but in 39 whose first cell had forces of over 0.04 eV/Å it moved the entropy by up to 6%, and in 17 of those a low mode by 10 to 58%. ", "For a random 30 early molecules of over 35 atoms, a longer search of the gas's shapes, from another seed, gained at most 0.6 kJ/mol (0.3% of the static energy). "], "spin": {"net_unpaired_electrons": "0", "about": "No other spin of the crystal's own molecule was calculated."}, "sublimation": [{"change": "TiZr(C5H11NO2)3(C3H7O)2, crystal → TiZr(C5H11NO2)3(C3H7O)2, gas", "static_energy_kJ_per_mol": {"rev-vdW-DF2": 175.7, "r²SCAN-D4": 156.6, "r²SCAN+rVV10": 186.7, "PBE0-D4": 143.6, "range": "43.1 kJ/mol, 26% of their mean size"}, "enthalpy_at_298_K_kJ_per_mol_guessed_as_2RT_less": {"rev-vdW-DF2": 170.7, "r²SCAN-D4": 151.6, "r²SCAN+rVV10": 181.8, "PBE0-D4": 138.7, "range": "43.1 kJ/mol, 27% of their mean size"}}], "parts_of_the_first_static_energy_kJ_per_mol": {"parting_the_rigid_molecules_in_rev-vdW-DF2": 194.9, "their_relaxing_in_the_gas_in_rev-vdW-DF2": -19.2, "the_D4_term_of_r²SCAN-D4": 101.2, "the_D4_term_of_PBE0-D4": 156.6}, "in_rev-vdW-DF2": {"mean_bonds_Å": {"measured": {"Ti–O": 1.926, "Zr–O": 2.099, "Ti–N": 2.346, "Zr–N": 2.42, "Ti to Zr (bridged, and perhaps no bond)": 3.459}, "relaxed_crystal": {"Ti–O": 1.943, "Zr–O": 2.114, "Ti–N": 2.366, "Zr–N": 2.44, "Ti to Zr (bridged, and perhaps no bond)": 3.46}, "gas": {"Ti–O": 1.944, "Zr–O": 2.109, "Ti–N": 2.389, "Zr–N": 2.442, "Ti to Zr (bridged, and perhaps no bond)": 3.47}}, "crystal": {"density_g_per_cm3": 1.499, "short_contacts_between_molecules_Å": {"O···H": 2.21, "H···H": 1.96, "C···H": 2.69, "Ti···C": 3.97}, "space_group": "C2/c", "hall_symbol": "-C 2yc", "cell_Å_and_degrees": [30.901, 10.317, 18.778, 90.0, 115.724, 90.0], "fractional_sites": "Zr 0.6462 0.6665 0.7311; Ti 0.6309 0.5475 0.8909; O 0.6123 0.7033 0.9144; O 0.6798 0.5048 0.9917; O 0.5750 0.4614 0.8848; O 0.6085 0.8172 0.7401; O 0.6650 0.4960 0.6957; O 0.6580 0.7619 0.6427; O 0.5997 0.5499 0.7708; O 0.6825 0.6018 0.8547; N 0.6459 0.3252 0.8801; N 0.5755 0.5914 0.6126; N 0.7223 0.7759 0.7970; C 0.6109 0.9695 0.9778; C 0.5327 0.1082 0.6396; C 0.5699 0.7605 0.9108; C 0.5737 0.9131 0.7236; C 0.7025 0.3832 0.0142; C 0.5636 0.3302 0.8656; C 0.6366 0.4264 0.6268; C 0.6941 0.8554 0.6622; C 0.5501 0.5534 0.7186; C 0.7313 0.6299 0.9052; C 0.5808 0.8535 0.9797; C 0.5765 0.0190 0.6685; C 0.6773 0.2984 0.8412; C 0.6679 0.2791 0.9630; C 0.5975 0.2720 0.8340; C 0.5473 0.6997 0.5630; C 0.7176 0.8937 0.8385; C 0.5971 0.5142 0.5694; C 0.7383 0.8111 0.7353; C 0.5450 0.5096 0.6381; C 0.7549 0.6811 0.8546; H 0.6452 0.9369 0.9789; H 0.6189 0.0355 0.0281; H 0.5917 0.0257 0.9229; H 0.9996 0.5553 0.6016; H 0.5363 0.1903 0.6050; H 0.5272 0.1483 0.6896; H 0.5453 0.6824 0.9108; H 0.5517 0.8140 0.8540; H 0.5773 0.9584 0.7797; H 0.5369 0.8700 0.6963; H 0.7116 0.3636 0.0771; H 0.7366 0.3822 0.0077; H 0.5259 0.3190 0.8202; H 0.5660 0.2763 0.9185; H 0.6579 0.3912 0.5961; H 0.6210 0.3390 0.6421; H 0.6817 0.9519 0.6729; H 0.7046 0.8707 0.6129; H 0.5356 0.6526 0.7158; H 0.5296 0.4887 0.7394; H 0.7335 0.7011 0.9506; H 0.7505 0.5418 0.9370; H 0.5994 0.7996 0.0357; H 0.5462 0.8868 0.9777; H 0.6100 0.0753 0.6999; H 0.5794 0.9721 0.6180; H 0.6799 0.1925 0.8332; H 0.7136 0.3356 0.8780; H 0.6637 0.3487 0.7839; H 0.6857 0.1839 0.9680; H 0.6397 0.2664 0.9832; H 0.5974 0.1644 0.8358; H 0.5864 0.3022 0.7723; H 0.5302 0.7538 0.5944; H 0.5189 0.6638 0.5063; H 0.5717 0.7650 0.5515; H 0.6982 0.8707 0.8741; H 0.6964 0.9665 0.7945; H 0.7535 0.9325 0.8771; H 0.6134 0.5835 0.5437; H 0.5693 0.4590 0.5201; H 0.7519 0.7214 0.7200; H 0.7676 0.8837 0.7576; H 0.5070 0.5114 0.5936; H 0.5580 0.4089 0.6436; H 0.7904 0.7245 0.8919; H 0.7600 0.6009 0.8201"}, "gas": {"TiZr(C5H11NO2)3(C3H7O)2": {"search": "The learned potential OrbMol-v2 relaxed 40 shaken starts, with any groups turned, and no other isomer tried. DFT relaxed the shape that it has in the crystal's start, and the potential's lowest. The second ended lower, by 4.6 kJ/mol.", "ligand_atoms_at_bonding_distance": "Ti has 1 N and 5 O; Zr has 2 N and 5 O", "dipole_D": 3.19, "structure_Å": "Zr 0.051 -0.536 1.183; Ti -0.097 1.119 -1.863; O -1.329 0.018 -2.612; O 1.147 0.924 -3.287; O -0.936 2.775 -2.195; O -1.597 -1.404 0.517; O 1.402 0.709 2.130; O 0.039 -1.762 2.862; O -0.684 1.263 0.072; O 1.025 -0.256 -0.752; N 1.577 2.760 -1.400; N -1.236 0.874 2.743; N 1.724 -2.259 0.910; C -1.112 -2.919 -2.964; C -2.918 -3.644 1.932; C -1.628 -0.594 -3.849; C -2.874 -1.840 0.145; C 2.333 1.656 -3.435; C -0.462 4.042 -1.826; C 1.095 1.558 3.198; C 1.108 -2.569 3.261; C -1.889 1.819 0.563; C 1.997 -1.156 -1.254; C -0.819 -1.875 -4.041; C -3.057 -3.329 0.442; C 2.602 2.389 -0.413; C 2.173 3.002 -2.731; C 0.772 3.900 -0.926; C -2.395 0.140 3.285; C 1.102 -3.518 0.454; C -0.252 1.162 3.817; C 2.278 -2.405 2.278; C -1.674 2.110 2.041; C 2.722 -1.765 -0.061; H -0.942 -2.496 -1.962; H -0.478 -3.812 -3.083; H -2.164 -3.248 -3.007; H -2.989 -4.726 2.125; H -3.717 -3.150 2.511; H -1.954 -3.277 2.318; H -1.412 0.116 -4.669; H -2.713 -0.820 -3.870; H -3.036 -1.637 -0.933; H -3.651 -1.266 0.698; H 2.558 1.820 -4.508; H 3.198 1.097 -3.014; H -1.241 4.617 -1.286; H -0.221 4.629 -2.737; H 1.868 1.513 3.994; H 1.070 2.619 2.857; H 0.794 -3.635 3.315; H 1.473 -2.304 4.277; H -2.724 1.105 0.415; H -2.147 2.743 0.015; H 1.518 -1.933 -1.880; H 2.722 -0.633 -1.903; H 0.250 -1.601 -4.037; H -1.045 -2.280 -5.044; H -4.047 -3.644 0.066; H -2.303 -3.891 -0.138; H 3.273 3.247 -0.203; H 3.210 1.563 -0.808; H 2.127 2.040 0.516; H 3.135 3.548 -2.645; H 1.478 3.616 -3.319; H 1.366 4.838 -0.898; H 0.463 3.656 0.102; H -3.126 -0.033 2.484; H -2.881 0.717 4.097; H -2.052 -0.831 3.665; H 0.674 -3.386 -0.547; H 0.288 -3.792 1.137; H 1.853 -4.332 0.425; H -0.128 0.224 4.377; H -0.634 1.944 4.505; H 2.814 -1.469 2.500; H 2.991 -3.254 2.329; H -2.585 2.523 2.517; H -0.874 2.860 2.131; H 3.418 -2.570 -0.374; H 3.302 -0.976 0.444"}}}, "run_times": ["r²SCAN single point on a molecule, to choose its spin, in VASP (81 atoms): 109 s on 32 vCPUs (Intel Xeon).", "rev-vdW-DF2 relaxation of a crystal and its cell in VASP (324 atoms): 8,712 s on 32 vCPUs (Intel Xeon).", "single points on a crystal, up to r²SCAN+rVV10, in VASP (324 atoms): 1,540 s on 32 vCPUs (Intel Xeon).", "single points on a crystal, up to PBE0, in VASP (324 atoms): 8,216 s on 32 vCPUs (AMD EPYC).", "rev-vdW-DF2 single point on a molecule in its crystal's shape, in VASP (81 atoms): 213 s on 32 vCPUs (Intel Xeon).", "a search of a molecule's shapes, with the learned potential OrbMol-v2 (81 atoms): 956 s on 8 vCPUs (AMD EPYC).", "rev-vdW-DF2 relaxation of a molecule in VASP, 2 runs (81 atoms): 1,105 to 4,557 s each on 32 vCPUs (AMD EPYC).", "single points on a molecule, up to r²SCAN+rVV10, in VASP (81 atoms): 706 s on 32 vCPUs (AMD EPYC).", "single points on a molecule, up to PBE0, in VASP (81 atoms): 2,130 s on 32 vCPUs (AMD EPYC)."]}